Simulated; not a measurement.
{"formula": "BaScZn4", "space_group": "P6/mmm", "property": "relaxed structure and formation energy", "method": {"name": "r²SCAN", "program": "dft", "known_error": "On alloys and other crystals with few anions or none in our tests, it missed measured formation enthalpies by 0.05 eV per atom and volumes by 1.5% on average. Its competing phases and elements may have used one too. Put on one zero, their energies agreed within 0.13 meV per atom in nine of ten, but about one magnetic run in fifty ended in another state."}, "notes": ["A learned potential took the relaxation's first steps, and DFT finished it. No distortion of lower symmetry was looked for, except any that an order of spins or orbitals brings, so the crystal may be unstable against one.", "The hull is built from a list of measured and predicted phases of these elements, in the same method. Most of those were relaxed by a learned potential and then loosely by DFT, which in a few left the potential's cell as it was.", "In our tests the cohesive energies of 22 transition metals missed by 0.4 eV per atom on average, and a compound carries its elements' errors in proportion.", "The states at the Fermi level are averaged over about 0.1 eV.", "The formation energy is relative to bcc Ba, hcp Sc (ferromagnetic in r²SCAN, unlike the real metal; the moments lower that metal by about 40 meV per Sc atom) and hcp Zn.", "Our list of phases has no other structure of this formula, so none was compared."], "values": {"formation_energy_eV_per_atom": -0.353, "energy_above_hull_meV_per_atom": 0, "cohesive_energy_eV_per_atom": 2.34, "band_gap_eV": 0.0, "states_at_fermi_level_per_eV_per_atom": 0.46, "unenhanced_sommerfeld_coefficient_mJ_per_K2_per_mol_of_atoms": 1.08, "density_g_per_cm3": 5.51, "volume_Å3_per_atom": 22.27, "magnetic_order": "none", "dimensions_of_bonding": 3, "is_polar": false, "nearest_neighbours_Å": {"Zn–Zn": 2.56, "Sc–Zn": 2.9, "Ba–Zn": 3.62}, "neighbours": {"Ba": "12 Zn at 3.62 Å, 2 Sc at 3.91 Å and 6 Ba at 4.44 Å", "Sc": "12 Zn at 2.90 Å and 2 Ba at 3.91 Å", "Zn": "4 Zn (3 at 2.56 and 1 at 2.72 Å), 3 Sc at 2.90 Å and 3 Ba at 3.62 Å"}, "lowest_mixture_of_other_formulas": [{"formula": "ScZn2", "space_group": "P6/mmm", "share_of_atoms": 0.5, "formation_energy_eV_per_atom": -0.407, "structure_is_by_analogy": true}, {"formula": "Ba2Zn3", "space_group": "Immm", "share_of_atoms": 0.357, "formation_energy_eV_per_atom": -0.215, "structure_is_from": "Alexandria"}, {"formula": "BaZn5", "space_group": "Cmcm", "share_of_atoms": 0.143, "formation_energy_eV_per_atom": -0.26, "structure_is_from": "the Materials Project"}], "energy_above_that_mixture_meV_per_atom": -35}, "structure": {"cell": {"a": 4.441, "c": 7.823}, "sites": [["Ba", "1a", 0, 0, 0], ["Sc", "1b", 0, 0, 0.5], ["Zn", "4h", "1/3", "2/3", 0.326]], "relaxed_in": "r²SCAN", "before_relaxation": {"source": "a guess, made by putting other elements into another crystal's structure, and relaxing or resizing it with learned potentials", "space_group": "P6/mmm", "cell": {"a": 4.435, "c": 7.855}, "sites": [["Ba", "1a", 0, 0, 0], ["Sc", "1b", 0, 0, 0.5], ["Zn", "4h", "1/3", "2/3", 0.3259]]}}, "notes_on_the_results": {"notes": ["The relaxed crystal is itself among the listed phases, one built by analogy with a form of LaScZn₄.", "No lower state came from starting with parallel or opposed spins."]}, "run_times": {"relaxation_and_ground_state": ["The learned potential PET-MAD, first guess at the structure, which DFT may not use (6 atoms): 12 s on 4 vCPUs (Intel Xeon).", "r²SCAN single point, 9 runs: from 7 s (6 atoms, 320 k-points, light settings) to 15 s (12 atoms, 192 k-points, spin-polarised, light settings) on 4 vCPUs (AMD EPYC), summing to 95 s.", "r²SCAN single point, 2 runs (12 atoms, spin-polarised, light settings): 9 s (160 k-points) and 11 s (256 k-points) on 16 vCPUs (AMD EPYC).", "r²SCAN relaxation (6 atoms, 405 k-points, 5 steps): 13 s on 4 vCPUs (AMD EPYC).", "r²SCAN relaxation (6 atoms, 847 k-points, 3 steps): 8 s on 16 vCPUs (AMD EPYC).", "r²SCAN single point with band energies (6 atoms, 405 k-points, bands at 155 k-points): 18 s on 4 vCPUs (AMD EPYC).", "Together these used 17 vCPU-minutes."]}}